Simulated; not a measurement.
{"series": "Permittivity and gap: a (111) superlattice of perovskite SrTiO₃ and LaScO₃, stress-free", "what_changes": "the number of planes of each", "about": "These values are gathered from the members' own records, and the series may have further members that aren't given here. A pair of members is compared in the methods that have both. The methods disagree on it if two put it in opposite orders, each by more than any stated margin, and it's otherwise too close to tell if one is within that margin. Signs are counted likewise. A percentage is null where the mean size is within the margin. Agreement between methods doesn't show that they're right.", "quantities": [{"quantity": "1000 over the mean static permittivity", "methods_and_checks": [{"for": ["SrTiO₃ alone"], "about": "DFT in VASP at 0 K, in small ordered cells, from structures that the learned potential PET-MAD proposed. Each functional has its own relaxations. A ferroelectric cell's permittivity is that of one frozen domain. So a dopant or strain that makes it more polar can lower it here, and yet raise it at room temperature, by bringing the Curie point nearer. No such permittivity has a check against measurements. Of the checks against measurements that bear on such cells, r²SCAN+rVV10 passed 2 and missed 2, as the members' records say. Undoped SrTiO₃ is slightly ferroelectric here in r²SCAN+rVV10 and PBEsol, but not in the LDA, so a change that undoes this can raise its permittivity. The real crystal isn't polar even when cold, because of its ions' quantum motion, which is left out here."}, {"for": ["3 and 1", "1 and 1", "2 and 2"], "about": "DFT in VASP at 0 K, in small ordered cells, from structures that the learned potential PET-MAD proposed. Each functional has its own relaxations. A ferroelectric cell's permittivity is that of one frozen domain. So a dopant or strain that makes it more polar can lower it here, and yet raise it at room temperature, by bringing the Curie point nearer. No such permittivity has a check against measurements. Of the checks against measurements that bear on such cells, r²SCAN+rVV10 passed 2 and missed 2, as the members' records say. None was of a superlattice. Undoped SrTiO₃ is slightly ferroelectric here in r²SCAN+rVV10 and PBEsol, but not in the LDA, so a change that undoes this can raise its permittivity. The real crystal isn't polar even when cold, because of its ions' quantum motion, which is left out here."}], "members": [{"member": "SrTiO₃ alone", "note": "By formal charges, its ions' shifts give a polarisation in µC/cm² of 8.6 in r²SCAN+rVV10, 13.5 in PBEsol and 0 in the LDA. Its own record lists a doubt.", "r²SCAN+rVV10": 1.5, "PBEsol": 3.1, "LDA": 1.5}, {"member": "3 and 1", "note": "By formal charges, its ions' shifts give a polarisation in µC/cm² of 8.8 in r²SCAN+rVV10, 8.8 in PBEsol and 6.3 in the LDA. Its own record lists a doubt.", "r²SCAN+rVV10": 12.1, "PBEsol": 11.3, "LDA": 13.3}, {"member": "1 and 1", "note": "By formal charges, its ions' shifts give a polarisation in µC/cm² of 2.6 in r²SCAN+rVV10, 2.9 in PBEsol and 2.6 in the LDA. Its own record lists a doubt.", "r²SCAN+rVV10": 24.3, "PBEsol": 22.7, "LDA": 25.1}, {"member": "2 and 2", "note": "By formal charges, its ions' shifts give a polarisation in µC/cm² of 5.8 in r²SCAN+rVV10, 6 in PBEsol and 4.7 in the LDA. Its own record lists a doubt.", "r²SCAN+rVV10": 20.7, "PBEsol": 19.2, "LDA": 21.6}], "agreement": {"margin": 0.4, "all methods": {"on_each_member's_sign": {"agree": 4, "disagree": 0}, "on_each_pair's_order": {"agree": 6, "disagree": 0}}, "PBEsol against r²SCAN+rVV10": {"on_each_member's_sign": {"agree": 4, "disagree": 0}, "on_each_pair's_order": {"agree": 6, "disagree": 0}, "mean_difference": -0.575, "mean_absolute_difference_as_percent_of_the_mean_size": 9.4, "mean_absolute_difference_in_changes_between_members_as_percent_of_their_mean_size": 13.4}, "LDA against r²SCAN+rVV10": {"on_each_member's_sign": {"agree": 4, "disagree": 0}, "on_each_pair's_order": {"agree": 6, "disagree": 0}, "mean_difference": 0.725, "mean_absolute_difference_as_percent_of_the_mean_size": 4.9, "mean_absolute_difference_in_changes_between_members_as_percent_of_their_mean_size": 4.8}}}, {"quantity": "the gap, in eV", "methods_and_checks": [{"for": ["SrTiO₃ alone"], "about": "DFT in VASP at 0 K, in small ordered cells, from structures that the learned potential PET-MAD proposed. Each functional has its own relaxations, but for the hybrids and any G₀W₀, which are on the r²SCAN+rVV10 structures. Of the checks against measurements that bear on such cells, HSE06 passed 1 and missed none, as the members' records say."}, {"for": ["3 and 1", "1 and 1", "2 and 2"], "about": "DFT in VASP at 0 K, in small ordered cells, from structures that the learned potential PET-MAD proposed. Each functional has its own relaxations, but for the hybrids and any G₀W₀, which are on the r²SCAN+rVV10 structures. Of the checks against measurements that bear on such cells, HSE06 passed 1 and missed none, as the members' records say. None was of a superlattice."}], "members": [{"member": "SrTiO₃ alone", "note": "Its own record lists a doubt.", "r²SCAN+rVV10": 2.38, "PBEsol": 2.12, "LDA": 1.98, "HSE06": 3.49, "dielectric-dependent hybrid": 3.42}, {"member": "3 and 1", "note": "Its own record lists a doubt.", "r²SCAN+rVV10": 2.98, "PBEsol": 2.61, "LDA": 2.58, "HSE06": 4.14, "dielectric-dependent hybrid": 4.17}, {"member": "1 and 1", "note": "Its own record lists a doubt.", "r²SCAN+rVV10": 3.41, "PBEsol": 2.95, "LDA": 2.93, "HSE06": 4.63, "dielectric-dependent hybrid": 4.72}, {"member": "2 and 2", "note": "Its own record lists a doubt.", "r²SCAN+rVV10": 3.31, "PBEsol": 2.89, "LDA": 2.84, "HSE06": 4.51, "dielectric-dependent hybrid": 4.62}], "agreement": {"margin": 0.02, "all methods": {"on_each_member's_sign": {"agree": 4, "disagree": 0}, "on_each_pair's_order": {"agree": 6, "disagree": 0}}, "PBEsol against r²SCAN+rVV10": {"on_each_member's_sign": {"agree": 4, "disagree": 0}, "on_each_pair's_order": {"agree": 6, "disagree": 0}, "mean_difference": -0.377, "mean_absolute_difference_as_percent_of_the_mean_size": 12.5, "mean_absolute_difference_in_changes_between_members_as_percent_of_their_mean_size": 19.0}, "LDA against r²SCAN+rVV10": {"on_each_member's_sign": {"agree": 4, "disagree": 0}, "on_each_pair's_order": {"agree": 6, "disagree": 0}, "mean_difference": -0.438, "mean_absolute_difference_as_percent_of_the_mean_size": 14.5, "mean_absolute_difference_in_changes_between_members_as_percent_of_their_mean_size": 9.1}, "HSE06 against r²SCAN+rVV10": {"on_each_member's_sign": {"agree": 4, "disagree": 0}, "on_each_pair's_order": {"agree": 6, "disagree": 0}, "mean_difference": 1.17, "mean_absolute_difference_as_percent_of_the_mean_size": 38.8, "mean_absolute_difference_in_changes_between_members_as_percent_of_their_mean_size": 10.8}, "dielectric-dependent hybrid against r²SCAN+rVV10": {"on_each_member's_sign": {"agree": 4, "disagree": 0}, "on_each_pair's_order": {"agree": 6, "disagree": 0}, "mean_difference": 1.21, "mean_absolute_difference_as_percent_of_the_mean_size": 40.1, "mean_absolute_difference_in_changes_between_members_as_percent_of_their_mean_size": 27.2}}}, {"quantity": "1000 over the static permittivity normal to the layers", "methods_and_checks": ["DFT in VASP at 0 K, in small ordered cells, from structures that the learned potential PET-MAD proposed. Each functional has its own relaxations. A ferroelectric cell's permittivity is that of one frozen domain. So a dopant or strain that makes it more polar can lower it here, and yet raise it at room temperature, by bringing the Curie point nearer. No such permittivity has a check against measurements. Of the checks against measurements that bear on such cells, r²SCAN+rVV10 passed 2 and missed 2, as the members' records say. None was of a superlattice. Undoped SrTiO₃ is slightly ferroelectric here in r²SCAN+rVV10 and PBEsol, but not in the LDA, so a change that undoes this can raise its permittivity. The real crystal isn't polar even when cold, because of its ions' quantum motion, which is left out here."], "members": [{"member": "3 and 1", "note": "By formal charges, its ions' shifts give a polarisation in µC/cm² of 8.8 in r²SCAN+rVV10, 8.8 in PBEsol and 6.3 in the LDA. Its own record lists a doubt.", "r²SCAN+rVV10": 10.8, "PBEsol": 11.1, "LDA": 12.7}, {"member": "1 and 1", "note": "By formal charges, its ions' shifts give a polarisation in µC/cm² of 2.6 in r²SCAN+rVV10, 2.9 in PBEsol and 2.6 in the LDA. Its own record lists a doubt.", "r²SCAN+rVV10": 23.3, "PBEsol": 22.0, "LDA": 24.3}, {"member": "2 and 2", "note": "By formal charges, its ions' shifts give a polarisation in µC/cm² of 5.8 in r²SCAN+rVV10, 6 in PBEsol and 4.7 in the LDA. Its own record lists a doubt.", "r²SCAN+rVV10": 20.0, "PBEsol": 18.9, "LDA": 20.7}], "agreement": {"margin": 0.4, "all methods": {"on_each_member's_sign": {"agree": 3, "disagree": 0}, "on_each_pair's_order": {"agree": 3, "disagree": 0}}, "PBEsol against r²SCAN+rVV10": {"on_each_member's_sign": {"agree": 3, "disagree": 0}, "on_each_pair's_order": {"agree": 3, "disagree": 0}, "mean_difference": -0.7, "mean_absolute_difference_as_percent_of_the_mean_size": 5.0, "mean_absolute_difference_in_changes_between_members_as_percent_of_their_mean_size": 12.8}, "LDA against r²SCAN+rVV10": {"on_each_member's_sign": {"agree": 3, "disagree": 0}, "on_each_pair's_order": {"agree": 3, "disagree": 0}, "mean_difference": 1.2, "mean_absolute_difference_as_percent_of_the_mean_size": 6.7, "mean_absolute_difference_in_changes_between_members_as_percent_of_their_mean_size": 9.6}}}, {"quantity": "the permittivity between fields of ±1 MV/cm normal to the layers", "methods_and_checks": ["DFT in VASP at 0 K, in small ordered cells, from structures that the learned potential PET-MAD proposed. Each functional has its own relaxations. Of the checks against measurements that bear on such cells, r²SCAN+rVV10 passed none and missed 1, as the members' records say. None was of a superlattice."], "members": [{"member": "3 and 1", "note": "Its own record lists a doubt.", "r²SCAN+rVV10": 92.2, "PBEsol": 93.9, "LDA": 79.6}, {"member": "1 and 1", "note": "Its own record lists a doubt.", "r²SCAN+rVV10": 42.9, "PBEsol": 45.1, "LDA": 41.0}, {"member": "2 and 2", "note": "Its own record lists a doubt.", "r²SCAN+rVV10": 49.9, "PBEsol": 52.7, "LDA": 48.1}], "agreement": {"margin": 2.4, "all methods": {"on_each_member's_sign": {"agree": 3, "disagree": 0}, "on_each_pair's_order": {"agree": 3, "disagree": 0}}, "PBEsol against r²SCAN+rVV10": {"on_each_member's_sign": {"agree": 3, "disagree": 0}, "on_each_pair's_order": {"agree": 3, "disagree": 0}, "mean_difference": 2.23, "mean_absolute_difference_as_percent_of_the_mean_size": 3.6, "mean_absolute_difference_in_changes_between_members_as_percent_of_their_mean_size": 2.2}, "LDA against r²SCAN+rVV10": {"on_each_member's_sign": {"agree": 3, "disagree": 0}, "on_each_pair's_order": {"agree": 3, "disagree": 0}, "mean_difference": -5.43, "mean_absolute_difference_as_percent_of_the_mean_size": 8.8, "mean_absolute_difference_in_changes_between_members_as_percent_of_their_mean_size": 21.9}}}]}